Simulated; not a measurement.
{"formula": "BaCu(TeO3)2", "space_group": "C2/c", "property": "lattice thermal conductivity", "of": {"temperature_K": 300}, "method": {"name": "the phonons' Boltzmann equation with three-phonon, four-phonon and isotope scattering but none by spins, and wave-like tunnelling between branches, on forces from r²SCAN", "program": "The DFT code, phono3py 4.13 and FourPhonon 1.3, with our own scripts for the force constants", "known_error": "In our test of r²SCAN near 300 K on 44 crystals that are bonded in three dimensions, it lay typically 13% above single crystals' measured values and 50% above polycrystals', and one in ten was off by a factor of 2. None of those was a metal or a magnet, or held hydrogen."}, "notes": ["The crystal is taken as perfectly ordered, and any mixing of its elements on one kind of site, as in a solid solution, would usually lower the conductivity, and greatly if their masses differ widely.", "The conductivity is a mean over directions, for the perfect lattice as it is at 0 K, whether or not that survives to this temperature.", "The force constants were fitted to the forces in 36 randomly displaced supercells, with Born charges found by perturbation theory with PBEsol+U, on the crystal as relaxed in that, with a U of 7 eV on Cu.", "The strongest bonds set the cubic forces' share, which says little of a loosely held atom.", "The carriers' medians are weighted by the heat that each mode carries, and that of the free path needn't be the product of the other two. These medians follow whichever modes still carry the heat, so more scattering can raise them.", "Branches are counted from the lowest at each wavevector.", "The phonons' mesh has 378 wavevectors, and a listed mode's share of the heat is that of all its equivalent wavevectors together. The modes nearest Γ also stand for the longer waves that the mesh misses, so their shares, and those of the lowest frequencies, depend on the mesh.", "Tunnelling between branches is in the conductivity, and is left out of the shares of the heat and of the medians.", "An element's sites are numbered in the order in which the structure lists them.", "The heat capacity and the diffusivity too are the vibrations' alone.", "Wavevectors q are in the reciprocal axes of the conventional cell.", "The values leave out spin–orbit coupling.", "The remaining notes are on the crystal's structure and ground state.", "r²SCAN binds monovalent Cu in oxides too weakly against divalent Cu and the metal, by about 0.1 eV for each Cu atom in our test against measurement. So it makes Cu₂O unstable against CuO and Cu, though the real one is stable.", "r²SCAN can choose the wrong magnetic order, or give one to a crystal that really has none."], "caution": "The crystal's structure or ground state is in some doubt; see the notes after the results.", "values": {"conductivity_W_per_m_K": 1.8, "conductivity_by_axis_W_per_m_K": {"a": 1.4, "b": 2.2, "c": 1.9}, "principal_conductivities_W_per_m_K": [1.2, 2.1, 2.2], "isotopically_pure_conductivity_W_per_m_K": 1.8, "conductivity_in_100_nm_grains_W_per_m_K": 1.5, "conductivity_by_axis_within_one_100_nm_grain_W_per_m_K": {"a": 1.1, "b": 1.9, "c": 1.5}, "frequency_below_which_heat_is_carried_in_100_nm_grains_cm-1": {"50%": 46, "90%": 225}, "percent_of_heat_by_the_lowest_three_branches_in_100_nm_grains": 41, "lattice_thermal_diffusivity_mm2_per_s": 0.99, "isochoric_heat_capacity_MJ_per_m3_K": 1.86, "heat_carriers": {"median_free_path_nm": 12, "median_speed_km_per_s": 1.8, "median_lifetime_ps": 6.9, "percent_of_heat_capacity_that_carries_half_the_heat": 1.5}, "frequency_below_which_heat_is_carried_cm-1": {"50%": 41, "90%": 207}, "percent_of_heat_by_frequency_cm-1": {"0 to 50": 63, "50 to 100": 17, "100 to 150": 3, "150 to 200": 5, "200 to 250": 6, "250 to 300": 2, "over 300": 4}, "percent_of_heat_by_branch": {"1": 16, "2": 19, "3": 14, "4": 10, "5": 9, "6": 3, "7 to 60": 29}, "modes_that_carry_the_most_heat": [{"branch": 3, "at": "q = (1/7, 1/9, 0)", "equivalent_wavevectors": 4, "frequency_cm-1": 29, "speed_km_per_s": 3.6, "lifetime_ps": 16, "percent_of_heat": 2.6}, {"branch": 2, "at": "q = (1/7, 0, 0)", "equivalent_wavevectors": 2, "frequency_cm-1": 11, "speed_km_per_s": 2.0, "lifetime_ps": 100, "percent_of_heat": 2.5}, {"branch": 3, "at": "q = (1/7, 0, 0)", "equivalent_wavevectors": 2, "frequency_cm-1": 19, "speed_km_per_s": 3.5, "lifetime_ps": 28, "percent_of_heat": 2.0}, {"branch": 4, "at": "q = (0, 0, 1/3)", "equivalent_wavevectors": 2, "frequency_cm-1": 28, "speed_km_per_s": 3.6, "lifetime_ps": 18, "percent_of_heat": 1.9}, {"branch": 2, "at": "q = (0, 1/9, 0)", "equivalent_wavevectors": 2, "frequency_cm-1": 20, "speed_km_per_s": 2.6, "lifetime_ps": 33, "percent_of_heat": 1.8}, {"branch": 2, "at": "q = (0, 0, 1/3)", "equivalent_wavevectors": 2, "frequency_cm-1": 18, "speed_km_per_s": 2.5, "lifetime_ps": 33, "percent_of_heat": 1.8}, {"branch": 2, "at": "q = (1/7, 1/9, 0)", "equivalent_wavevectors": 4, "frequency_cm-1": 22, "speed_km_per_s": 2.8, "lifetime_ps": 18, "percent_of_heat": 1.7}, {"branch": 1, "at": "q = (0, 0, 1/3)", "equivalent_wavevectors": 2, "frequency_cm-1": 14, "speed_km_per_s": 2.0, "lifetime_ps": 51, "percent_of_heat": 1.7}], "heat_capacity_weighted_anharmonic_linewidth_percent_of_frequency": 2.9, "cubic_forces_at_classical_thermal_displacements_percent_of_harmonic": 18, "four_phonon_percent_of_heat_carrying_phonons_scattering": 14, "tunnelling_percent_of_conductivity": 13}, "structure": {"cell": {"a": 8.372, "b": 5.297, "c": 16.097, "beta": 90.08}, "sites": [["Ba", "4e", 0, 0.0359, 0.25], ["Cu", "4a", 0, 0, 0], ["Te", "8f", 0.1519, 0.4985, 0.4153], ["O", "8f", 0.0503, 0.187, 0.9016], ["O", "8f", 0.0342, 0.2964, 0.0709], ["O", "8f", 0.1882, 0.4373, 0.3042]], "relaxed_in": "r²SCAN", "starting_structure": "a calculated one from the Open Quantum Materials Database"}, "ground_state": {"method": "r²SCAN", "program": "dft", "energy_above_hull_meV_per_atom": 21, "magnetic_order": "antiferromagnetic"}, "notes_on_the_results": {"notes": ["The direction of the lowest principal value lies 25° from a.", "The forces are those of the antiferromagnetic state that was calculated, at 0 K. Its spins then have less symmetry than the crystal, so the fit averages the force constants over their domains, and misses the harmonic forces by 0.4%. Heat that the spins carry is left out, and so is their scattering of phonons. That scattering would lower the lattice's part, above all where the spins are disordered. In our test at 300 K, MnF₂, MnO and MnTe, and NiO and Fe₂O₃ with a U, came out at 0.7 to 1.4 times their measured conductivities, but Cr₂O₃ at 3.4 times.", "The conductivity would be 15% higher without four-phonon scattering, and 1% lower in the relaxation-time approximation.", "Our own correction for the longest sound waves, which phono3py's mesh samples poorly, gives 11% of the conductivity.", "The grains' walls are taken to scatter every phonon. The conductivity in grains includes 0.24 W/(m K) of tunnelling, which was calculated again with the walls' scattering added to the modes' widths. The values by axis within one grain include tunnelling.", "Tunnelling isn't calculated again for the mean values without four-phonon scattering and with one isotope of each element, but is held at 0.24 W/(m K).", "By the fitted force constants, the lowest optical mode at Γ is 40 cm⁻¹, moving the atoms mostly along a, with 51% of its kinetic energy on Ba, 31% on Te and 18% on O (10% on O3); and the lowest mode of the waves that double the cell, at q = (0, 0, 1/2), is 21 cm⁻¹, moving the atoms mostly along a, with 45% of its kinetic energy on Te, 26% on Ba, 18% on O and 11% on Cu. Under 40 cm⁻¹ the fit can be off by tens of cm⁻¹, and can hide a weak instability. A mode can be low because its atoms are heavy, so these shares needn't show which atom is held most loosely.", "A separate calculation of its harmonic spectrum, by frozen waves, found no imaginary mode at its own wavevectors.", "The remaining notes are on the crystal's structure and ground state.", "Without a U, the gap in r²SCAN of a compound with moments on an open d shell can be several times too narrow."]}, "run_times": {"this_property": ["Drawing of randomly displaced supercells: 3 s on 4 vCPUs (AMD EPYC).", "r²SCAN single point, 40 runs (spin-polarised): from 48 s (120 atoms, 4 k-points) to 5.3 min (200 atoms, 2×2×2 k-mesh) on 16 vCPUs (AMD EPYC), summing to 59 min.", "PBEsol+U single point, 3 runs (40 atoms, spin-polarised): from 13 s (16 k-points) to 37 s (64 k-points) on 16 vCPUs (AMD EPYC), summing to 65 s.", "PBEsol+U search for the lowest filling of the orbitals (40 atoms, 6 k-points, spin-polarised, light settings): 48 s on 4 vCPUs (AMD EPYC).", "PBEsol+U relaxation (40 atoms, 16 k-points, spin-polarised, 7 steps): 28 s on 16 vCPUs (AMD EPYC).", "PBEsol+U single point with band energies, 2 runs (40 atoms, 64 k-points, spin-polarised): 52 s (bands at 30 k-points) and 55 s (bands at 60 k-points) on 16 vCPUs (AMD EPYC).", "PBEsol+U DFPT permittivity and Born charges with their ground state (40 atoms, 24 k-points, further k-points of its own for the field's response, spin-polarised): 3.0 min on 16 vCPUs (AMD EPYC).", "phono3py and FourPhonon, phonon Boltzmann transport with three-phonon scattering and randomly sampled four-phonon processes, after a fit of force constants to given forces (20 atoms, 378 three-phonon q-points): 7.3 min on 16 vCPUs (Intel Xeon).", "Together these used 20 vCPU-hours."]}}